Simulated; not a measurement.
{"formula": "Ca4SbAsO", "space_group": "I4mm", "property": "band gap under pressure", "method": {"name": "r²SCAN, from cells of slightly less and more volume with the shape and atoms relaxed, at 0 K", "program": "dft", "known_error": "In our tests of r²SCAN on nine mostly stiff crystals without moments, the gap's dE/d ln V was on average 1.0 eV from the measured one and its dE/dP 7 meV per GPa, though a soft crystal's error per GPa can be many times that."}, "notes": ["The slopes leave out spin–orbit coupling, which can change them.", "The remaining notes are on the crystal's structure and ground state.", "The gap in r²SCAN is typically 20 to 30% too narrow, by our tests.", "With spin–orbit coupling a gap in r²SCAN is usually too narrow, so it needn't be nearer the real one than the gap without."], "structure": {"cell": {"a": 4.594, "c": 16.121}, "sites": [["Ca", "2a", 0, 0, 0], ["Ca", "2a", 0, 0, 0.3458], ["Ca", "4b", 0, 0.5, 0.1581], ["Sb", "2a", 0, 0, 0.8026], ["As", "2a", 0, 0, 0.5286], ["O", "2a", 0, 0, 0.1462]], "relaxed_in": "r²SCAN", "starting_structure": "a calculated one, made by putting other elements into a structure from the Materials Project or the Crystallography Open Database and relaxing it with the learned potential PET-OMat"}, "values": {"gap_slope_with_pressure_meV_per_GPa": -31.8, "gap_slope_with_log_volume_eV": 1.7, "least_direct_gap_slope_with_log_volume_eV": 1.33, "hydrostatic_bulk_modulus_GPa": 53.5}, "ground_state": {"method": "r²SCAN", "program": "dft", "energy_above_hull_meV_per_atom": 1, "band_gap_eV": 1.5, "band_gap_with_spin_orbit_eV": 1.37, "magnetic_order": "none"}, "notes_on_the_results": {"notes": ["With 2% less and more volume (steps of 0.02 in ln V), and the shape and atoms relaxed, the pressure changes by +1.12 and −1.02 GPa, which is a bulk modulus of 53.5 GPa. Each 1% of volume changes a by 0.29% and c by 0.42%.", "The r²SCAN gap changes by −35 meV when squeezed and by +33 meV when stretched, so dE/d ln V is 1.70 eV and dE/dP is −31.8 meV per GPa.", "The least direct gap changes by −28 meV when squeezed and by +25 meV when stretched, so its dE/d ln V is 1.33 eV and its dE/dP is −24.9 meV per GPa."]}, "run_times": {"this_property": ["r²SCAN relaxation in a fixed cell, 5 runs (7 atoms, 243 k-points): from 18 s (2 steps) to 37 s (5 steps) on 4 vCPUs (AMD EPYC), summing to 2.1 min.", "r²SCAN single point with band energies, 3 runs (7 atoms, 75 k-points): from 11 s (bands at 30 k-points) to 12 s (bands at 40 k-points) on 4 vCPUs (AMD EPYC), summing to 34 s.", "Together these used 11 vCPU-minutes."]}}